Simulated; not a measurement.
{"material": "amorphous SiO₂/largely crystalline HfO₂ with an oxide layer of 75% U and 25% Te", "family": "dipole layers between amorphous silica and largely crystalline hafnia", "design": {"dopant": "Te", "codopant": "U", "share": 75}, "added_cations_1e14_per_cm2": {"Te": 1.81, "U": 5.44}, "method": "Learned potentials made this structure. NEP89 quenched the two films, and PET-MAD relaxed them, and then, with every mass set to 25 u, melted the middle of the stack at 5000 K, held it at 3200 K for 4.5 ps, cooled it to 1400 K in 9 ps and then to 100 K, and relaxed it. r²SCAN at 500 eV (PAW, Γ point, dipole correction) then relaxed it for up to 12 steps, towards 0.12 eV/Å. Atoms tagged 0 stayed where the potentials put them, and those tagged 2 moved as one body. The undoped stacks' and crystalline oxides' values were calculated beforehand in the DFT code, with the same PAW files. A threshold shift is the vacuum step of a blank, which is the same stack with a layer of HfO₂, less this stack's.", "check_against_measurements": "This method missed its check: for six elements, differences between mean shifts were 0.32 V off, where 0.25 was allowed and predicting no change gives 0.44. That supports a large change's direction, and not its size. The other quantities are unchecked. No measured shift was compared for Te. No measured shift was compared for U.", "limits": "There is no silicon channel, gate metal or fixed charge, and the layer was put at the interface by hand. The potentials have no explicit long-range electrostatics. PET-MAD's energies favour large dipoles more than r²SCAN's do, so it probably exaggerates differences between layers. The slab's free faces can set its gap. The melt's height is fixed by an assumed volume for each oxide, which the added thickness mostly repeats.", "note": "This is one small glass. Its step scatters from glass to glass by 0.6 to 1.2 V, depending on the layer, so only the mean of many is a prediction. A state's shares are as the DFT code divides it among the atoms, and another division would give other shares.", "zero_of_the_shifts": "The blank only adds HfO₂ to HfO₂, which should shift nothing, yet its vacuum step lies 0.26 ± 0.05 V from that of the stack with no layer, for an unknown cause. So the zero of these shifts is unsure by about that much, and those from the blank were mostly more negative than the measured ones.", "threshold_shift_of_all_cells_V": {"mean": -0.305, "standard_error": 0.071, "cells": 121, "mean_from_the_stack_with_no_layer": -0.029}, "r2SCAN": {"vacuum_step_hafnia_less_silica_eV": -0.589, "slab_gap_eV": 0.754, "highest_filled_state_shares": {"O": 0.93, "Si": 0.0, "Hf": 0.06, "U": 0.02, "Te": 0.0}, "lowest_empty_state_shares": {"O": 0.13, "Si": 0.0, "Hf": 0.01, "U": 0.86, "Te": 0.0}, "threshold_shift_V": -1.086, "largest_force_left_eV_per_angstrom": 0.096, "dopants": {"Te": {"effective_coordination_number": 3.31, "oxygen_bond_angstrom": 1.923, "share_of_its_oxygens_on_Si": 0.14, "share_of_its_oxygens_on_Hf": 0.71}, "U": {"effective_coordination_number": 4.27, "oxygen_bond_angstrom": 2.0, "share_of_its_oxygens_on_Si": 0.22, "share_of_its_oxygens_on_Hf": 0.59}}, "Si_O_Si_bridges": 43, "oxygens_on_one_Si": 10, "O_O_bonds": 0}, "structure_from_the_learned_potentials": {"cell_angstrom": [10.5, 10.5, 31.0], "elements": "O O O Si O O O Si Si Si O O O O Si O O O O O O O O O O Si Si O O O Si Si O Si O O Si O O O Si Si Si O Si O O Si O O O O O O O O Si O Si O O Si Si O Si O Si Si O Si O O O Hf O O Hf O O Hf O O O Hf O O Hf Hf Hf O O Hf Hf O O O Hf Hf O O O O O O O Hf O Hf Hf Hf O O O O O O O Hf O O Hf O O Hf O Hf O O O Hf Hf O Hf O O O O O O O O Hf Hf O O U U O U O O Te O O O U O O O O O O O O O O U O O O O Te U O", "tags": "100111011010110110000010100110101110001000001010011100100010110000110111221221111112122221112211212222122111121212221111221121111111212112222121111111111111111111111111111111", "positions_angstrom": [[2.677, 1.109, 16.31], [8.244, 7.063, 5.416], [1.873, 1.411, 7.235], [5.716, 8.034, 12.553], [3.644, 9.046, 15.131], [2.453, 6.346, 10.403], [1.326, 9.439, 7.504], [7.081, 5.853, 11.411], [9.764, 2.653, 9.867], [7.905, 9.722, 8.712], [0.055, 1.98, 13.526], [9.821, 8.393, 6.694], [1.29, 7.132, 14.904], [4.475, 7.805, 11.529], [4.308, 3.884, 6.624], [8.614, 8.609, 16.023], [6.165, 2.533, 9.626], [9.495, 9.501, 9.041], [7.973, 9.884, 5.501], [5.726, 4.216, 5.901], [7.394, 2.097, 5.768], [3.8, 10.243, 7.73], [0.459, 2.594, 10.932], [7.485, 3.846, 7.818], [7.436, 5.728, 9.809], [7.238, 3.66, 6.205], [0.405, 1.994, 6.985], [1.311, 0.398, 11.986], [7.037, 7.45, 11.797], [1.698, 5.361, 7.971], [5.202, 0.494, 12.823], [2.68, 9.256, 8.352], [0.308, 3.991, 19.665], [2.48, 9.91, 11.503], [8.51, 1.819, 10.481], [7.784, 0.582, 7.831], [1.443, 4.853, 6.441], [3.001, 4.612, 5.93], [3.053, 5.926, 12.813], [8.394, 4.509, 5.426], [8.338, 4.94, 8.676], [3.43, 1.327, 7.625], [1.965, 6.646, 8.91], [0.536, 7.417, 8.967], [7.678, 4.634, 13.996], [4.382, 4.26, 8.228], [9.403, 4.203, 9.638], [0.031, 8.687, 8.097], [7.431, 8.528, 7.673], [2.448, 9.722, 9.889], [3.862, 0.099, 11.992], [6.223, 1.348, 11.869], [0.649, 3.451, 6.348], [0.347, 5.81, 5.637], [7.002, 10.24, 9.968], [4.195, 2.248, 6.537], [9.213, 5.822, 5.952], [9.158, 5.789, 7.579], [9.665, 2.284, 14.83], [9.852, 1.128, 6.104], [5.958, 9.558, 13.067], [1.091, 1.976, 12.293], [8.248, 0.815, 6.277], [3.086, 7.684, 8.292], [8.273, 8.459, 6.258], [10.147, 2.132, 8.38], [3.004, 7.109, 11.738], [4.683, 3.175, 9.431], [3.798, 1.894, 9.097], [6.962, 1.348, 10.436], [8.084, 5.109, 12.471], [2.999, 5.112, 19.821], [9.292, 1.097, 23.308], [5.369, 9.934, 24.009], [9.576, 7.431, 19.343], [4.095, 2.791, 25.206], [5.568, 6.254, 23.696], [9.605, 7.984, 22.707], [8.786, 3.067, 18.645], [4.533, 4.381, 21.086], [7.147, 6.699, 17.883], [7.354, 8.06, 20.375], [5.892, 8.607, 16.82], [2.988, 7.817, 24.953], [10.445, 2.503, 16.208], [1.2, 4.467, 23.513], [5.462, 2.721, 23.666], [7.922, 1.054, 24.844], [0.531, 6.463, 23.496], [4.097, 1.004, 19.716], [1.696, 7.928, 20.007], [6.262, 0.865, 20.981], [2.748, 4.47, 24.816], [3.549, 9.772, 25.401], [8.963, 3.722, 22.959], [7.406, 6.794, 22.737], [0.13, 2.665, 23.773], [9.209, 7.181, 17.423], [6.168, 8.202, 24.498], [7.017, 6.042, 25.194], [3.954, 4.374, 23.171], [6.483, 4.44, 23.289], [2.878, 3.024, 21.246], [8.882, 9.575, 24.806], [1.294, 8.412, 24.043], [8.586, 6.747, 21.133], [0.475, 2.572, 21.715], [0.103, 3.843, 17.659], [1.494, 4.568, 21.181], [8.143, 7.676, 24.368], [7.568, 5.944, 14.999], [9.291, 2.724, 25.326], [1.582, 0.96, 19.287], [1.617, 2.8, 25.378], [1.719, 6.225, 25.257], [1.272, 0.808, 23.838], [9.759, 10.125, 18.502], [3.478, 7.819, 21.296], [4.02, 3.086, 17.353], [4.398, 7.848, 19.529], [10.38, 9.904, 23.245], [4.022, 7.844, 23.295], [4.978, 6.231, 21.639], [2.164, 1.038, 21.19], [6.306, 0.111, 25.584], [3.626, 5.023, 17.846], [2.92, 9.746, 21.434], [0.372, 10.243, 21.335], [8.136, 1.547, 20.877], [5.243, 2.821, 15.614], [6.136, 8.311, 18.946], [8.702, 0.907, 15.02], [8.054, 4.368, 24.691], [1.765, 4.775, 17.307], [6.585, 0.993, 23.28], [2.552, 9.448, 17.809], [2.416, 2.799, 12.694], [6.816, 2.806, 25.174], [9.447, 6.1, 24.704], [3.972, 0.995, 23.33], [4.173, 6.082, 25.215], [9.148, 3.206, 20.93], [2.848, 1.19, 24.977], [5.535, 2.68, 21.541], [4.922, 1.493, 14.059], [3.38, 0.98, 17.947], [7.197, 4.307, 18.319], [2.132, 6.398, 22.059], [4.097, 4.08, 12.767], [10.221, 5.59, 21.697], [5.575, 4.938, 16.599], [9.396, 9.625, 14.612], [6.398, 2.33, 18.985], [6.434, 10.318, 19.08], [5.405, 7.168, 13.908], [5.832, 6.9, 15.898], [3.827, 6.757, 16.774], [5.469, 0.964, 16.769], [5.42, 4.771, 19.2], [6.258, 3.836, 14.051], [5.639, 5.24, 11.816], [7.081, 2.936, 16.604], [7.95, 4.9, 20.282], [4.022, 3.718, 10.79], [0.578, 9.898, 15.285], [8.818, 3.61, 14.489], [2.176, 8.325, 15.984], [0.574, 7.857, 17.339], [9.247, 5.219, 17.244], [3.81, 4.05, 14.668], [5.666, 9.722, 21.902], [7.14, 1.103, 17.707], [0.605, 9.215, 19.282], [2.121, 8.434, 12.12]]}, "structure_after_r2SCAN": {"cell_angstrom": [10.5, 10.5, 31.0], "elements": "O O O Si O O O Si Si Si O O O O Si O O O O O O O O O O Si Si O O O Si Si O Si O O Si O O O Si Si Si O Si O O Si O O O O O O O O Si O Si O O Si Si O Si O Si Si O Si O O O Hf O O Hf O O Hf O O O Hf O O Hf Hf Hf O O Hf Hf O O O Hf Hf O O O O O O O Hf O Hf Hf Hf O O O O O O O Hf O O Hf O O Hf O Hf O O O Hf Hf O Hf O O O O O O O O Hf Hf O O U U O U O O Te O O O U O O O O O O O O O O U O O O O Te U O", "tags": "100111011010110110000010100110101110001000001010011100100010110000110111221221111112122221112211212222122111121212221111221121111111212112222121111111111111111111111111111111", "positions_angstrom": [[2.861, 1.007, 16.324], [8.244, 7.063, 5.416], [1.873, 1.411, 7.235], [5.794, 7.985, 12.525], [3.687, 9.009, 14.91], [2.472, 6.322, 10.393], [1.326, 9.439, 7.504], [7.135, 5.809, 11.392], [9.78, 2.654, 9.864], [7.905, 9.722, 8.712], [0.153, 1.902, 13.462], [9.821, 8.393, 6.694], [1.314, 7.038, 14.766], [4.557, 7.726, 11.502], [4.308, 3.884, 6.624], [8.789, 8.459, 15.926], [6.178, 2.517, 9.601], [9.495, 9.501, 9.041], [7.973, 9.884, 5.501], [5.726, 4.216, 5.901], [7.394, 2.097, 5.768], [3.8, 10.243, 7.73], [0.505, 2.57, 10.898], [7.485, 3.846, 7.818], [7.426, 5.727, 9.781], [7.238, 3.66, 6.205], [0.405, 1.994, 6.985], [1.371, 0.341, 11.946], [7.132, 7.398, 11.796], [1.698, 5.361, 7.971], [5.249, 0.433, 12.777], [2.68, 9.256, 8.352], [0.541, 3.742, 19.538], [2.536, 9.842, 11.493], [8.527, 1.818, 10.482], [7.784, 0.582, 7.831], [1.443, 4.853, 6.441], [3.001, 4.612, 5.93], [3.156, 5.825, 12.782], [8.394, 4.509, 5.426], [8.338, 4.94, 8.676], [3.43, 1.327, 7.625], [1.965, 6.646, 8.91], [0.536, 7.417, 8.967], [7.764, 4.476, 13.893], [4.382, 4.26, 8.228], [9.405, 4.203, 9.64], [0.031, 8.687, 8.097], [7.431, 8.528, 7.673], [2.461, 9.688, 9.888], [3.926, 0.028, 11.939], [6.235, 1.353, 11.85], [0.649, 3.451, 6.348], [0.347, 5.81, 5.637], [7.004, 10.236, 9.967], [4.195, 2.248, 6.537], [9.213, 5.822, 5.952], [9.158, 5.789, 7.579], [9.739, 2.127, 14.749], [9.852, 1.128, 6.104], [6.044, 9.52, 12.994], [1.166, 1.922, 12.228], [8.248, 0.815, 6.277], [3.086, 7.684, 8.292], [8.273, 8.459, 6.258], [10.147, 2.132, 8.38], [3.083, 7.038, 11.722], [4.701, 3.166, 9.413], [3.798, 1.894, 9.097], [6.982, 1.345, 10.419], [8.148, 4.985, 12.378], [3.246, 4.884, 19.708], [9.565, 0.867, 23.194], [5.641, 9.704, 23.895], [9.768, 7.324, 19.225], [4.367, 2.561, 25.093], [5.84, 6.024, 23.583], [9.881, 7.76, 22.573], [8.984, 2.86, 18.492], [4.775, 4.147, 21.012], [7.345, 6.565, 17.745], [7.527, 7.767, 20.308], [6.014, 8.442, 16.723], [3.261, 7.587, 24.839], [10.53, 2.348, 16.115], [1.473, 4.237, 23.4], [5.734, 2.491, 23.552], [8.195, 0.824, 24.731], [0.803, 6.233, 23.382], [4.376, 0.76, 19.722], [1.914, 7.674, 19.919], [6.499, 0.651, 20.858], [3.021, 4.24, 24.702], [3.822, 9.542, 25.288], [9.227, 3.475, 22.834], [7.699, 6.533, 22.63], [0.402, 2.435, 23.66], [9.443, 7.032, 17.311], [6.44, 7.972, 24.384], [7.289, 5.812, 25.08], [4.227, 4.144, 23.057], [6.755, 4.21, 23.176], [3.142, 2.808, 21.165], [9.155, 9.345, 24.693], [1.566, 8.182, 23.93], [8.869, 6.553, 21.04], [0.744, 2.339, 21.604], [0.337, 3.672, 17.547], [1.737, 4.329, 21.063], [8.416, 7.446, 24.254], [7.686, 5.779, 14.899], [9.563, 2.494, 25.212], [1.886, 0.805, 19.233], [1.89, 2.57, 25.265], [1.991, 5.996, 25.144], [1.545, 0.578, 23.724], [10.111, 9.964, 18.336], [3.713, 7.554, 21.181], [4.207, 2.929, 17.337], [4.61, 7.565, 19.378], [10.652, 9.674, 23.131], [4.294, 7.614, 23.181], [5.24, 6.001, 21.517], [2.486, 0.804, 21.166], [6.578, -0.119, 25.47], [3.806, 4.874, 17.752], [3.175, 9.479, 21.337], [0.658, 10.019, 21.223], [8.389, 1.334, 20.733], [5.361, 2.67, 15.588], [6.354, 8.096, 18.884], [8.82, 0.723, 14.889], [8.327, 4.138, 24.578], [1.977, 4.621, 17.165], [6.858, 0.763, 23.166], [2.754, 9.298, 17.724], [2.507, 2.733, 12.619], [7.088, 2.577, 25.061], [9.719, 5.87, 24.59], [4.244, 0.765, 23.217], [4.446, 5.852, 25.102], [9.417, 2.963, 20.851], [3.12, 0.96, 24.863], [5.814, 2.474, 21.431], [4.934, 1.42, 14.013], [3.614, 0.774, 17.932], [7.435, 4.095, 18.256], [2.398, 6.14, 21.96], [4.196, 3.994, 12.767], [10.476, 5.346, 21.57], [5.734, 4.774, 16.53], [9.556, 9.46, 14.502], [6.603, 2.094, 18.86], [6.7, 10.095, 18.942], [5.535, 7.138, 13.891], [6.007, 6.73, 15.856], [4.001, 6.6, 16.586], [5.652, 0.776, 16.641], [5.704, 4.562, 19.101], [6.324, 3.704, 13.969], [5.697, 5.206, 11.83], [7.227, 2.765, 16.506], [8.219, 4.689, 20.145], [4.072, 3.723, 10.781], [0.715, 9.792, 15.172], [8.876, 3.438, 14.39], [2.31, 8.197, 15.803], [0.808, 7.673, 17.241], [9.48, 5.062, 17.182], [3.906, 3.967, 14.657], [5.94, 9.504, 21.758], [7.328, 0.892, 17.566], [0.891, 9.024, 19.188], [2.211, 8.366, 12.12]]}, "run_times": ["melt and quench of 2 cells with the learned potential PET-MAD, 64 runs (174 atoms): 2,227 to 6,177 s each on 4 vCPUs (AMD EPYC, Intel Xeon).", "r²SCAN relaxation, 127 runs (174 atoms): 573 to 6,241 s each on 16 vCPUs (AMD EPYC, Intel Xeon).", "HSE06 single point, 4 runs (174 atoms): 844 to 1,177 s each on 16 vCPUs (AMD EPYC)."]}